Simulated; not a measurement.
{"formula": "Mg3Ti2Al18", "space_group": "Fd-3m", "property": "optical response and colour of a metal", "method": {"name": "r²SCAN", "program": "dft", "known_error": "In our tests on 21 metals, its reflectance near 633 nm missed the measured one by 4 percentage points in the median, but by 19 to 28 in copper, TiN and AuAl₂, and in an earlier test by 38 in VN."}, "notes": ["The spectrum is that of independent particles, without local fields or spin–orbit coupling. The free electrons' damping isn't calculated, but taken as 0.1 eV. The transitions between bands are smeared by 0.1 eV, and their lifetimes, which would smooth peaks and dips, are left out.", "A reflectance is a flat surface's at normal incidence, and the colour is that of its mirror reflection in daylight. They and ε are means over polarisations. The film is free-standing and has that mean ε, and the sunlight is AM1.5G. The sphere is far smaller than the wavelength, and a value for a range is a mean over photon energy. The dip is the lowest clear local minimum from 390 to 750 nm, and its place is only rough.", "The lowest plasmon is taken as the first energy at which ε₁ rises through zero with an ε₂ under 2, or under 5 if that zero is sharp. The strongest peak of energy loss can lie far higher. Over 8 eV ε₁ often grazes zero, so the plasmon can be many eV wide, and another zero could have counted. Its energy hasn't been tested against measurement."], "structure": {"origin_choice": 2, "cell": {"a": 14.657}, "sites": [["Mg", "8a", 0.125, 0.125, 0.125], ["Mg", "16c", 0, 0, 0], ["Ti", "16d", 0.5, 0.5, 0.5], ["Al", "48f", 0.4865, 0.125, 0.125], ["Al", "96g", 0.0589, 0.0589, 0.3253]], "relaxed_in": "r²SCAN", "starting_structure": "a calculated one from the Materials Project"}, "values": {"unscreened_plasma_energy_of_free_electrons_eV": 2.84, "lowest_plasmon_eV": 15.75, "interband_onset_eV": null, "reflectance_percent": {"450 nm": 71, "550 nm": 69, "633 nm": 68, "650 nm": 70}, "permittivity_at_633_nm": {"ε1": -12, "ε2": 33}, "dip_in_reflectance": {"wavelength_nm": 610, "reflectance_percent": 68}, "interband_ε2": {"0.5 eV": 139, "0.75 eV": 91, "1 eV": 96, "1.25 eV": 73, "1.5 eV": 53, "2 eV": 33, "3 eV": 20, "5 eV": 5.6}, "plasmonic_quality_−ε1/ε2_at_633_nm": 0.38, "colour_CIELAB": {"L*": 86, "a*": 0, "b*": -2, "C*": 2}, "sunlight_absorbed_by_an_opaque_piece_percent": 28, "daylight_through_a_10_nm_film_percent": 11, "absorption_of_a_small_sphere_in_water_um2_per_um3": {"400 to 700 nm": 8.2, "700 to 1350 nm": 2.3}, "mean_interband_ε2_from_800_to_2500_nm": 85}, "ground_state": {"method": "r²SCAN", "program": "dft", "energy_above_hull_meV_per_atom": 0, "magnetic_order": "none"}, "notes_on_the_results": {"notes": ["The mean ε₁ first rises through zero at 0.33 eV, but with an ε₂ of 204 that is too damped to count as a plasmon. The lowest zero that is sharp, or has little loss, is the plasmon at 15.75 eV.", "The mean ε₂ of the transitions between bands is already over 1 at 0.3 eV, the lowest energy that is looked at, so no onset is given. A clear window, in which it stays under 1 just above the plasmon, is looked for only where the plasmon lies under 5 eV.", "The absorption of a small sphere of it in water has no strong, clear peak between 0.5 and 5 eV, but rises to 45 μm² per μm³ by 5 eV. The sphere's plasmon needs ε₁ near −3.5 and a small ε₂."]}, "run_times": {"this_property": ["r²SCAN single point with independent-particle optics (46 atoms, 5×5×5 k-mesh, 251 empty bands): 18 min on 16 vCPUs (AMD EPYC)."]}}